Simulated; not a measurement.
{"formula": "MgNb2Se4", "space_group": "C2/m", "property": "Bader charges", "method": {"name": "r²SCAN, with Bader's analysis of the density", "program": "our DFT code", "known_error": "In our tests on over 100 crystals, our DFT code's and VASP's mean charges of an element differed by 0.01 e in the median, and by about 0.3 e at most, in perchlorates, where our DFT code's match a calculation with all the electrons."}, "notes": ["Sites are numbered by element in the order of the structure's list, and are given only where an element's atoms differ by 0.05 e or more.", "A Bader charge is not an oxidation state: in a salt it's usually smaller, and in an alloy it also counts how the atoms share the space.", "Our own script averages the atoms' charges, and gives any maximum of the density on a bond between two like atoms of a non-metal or metalloid to those atoms.", "Electrons between the atoms, as in an electride, count as an atom's unless the density has a maximum there."], "caution": "The crystal's structure or ground state is in some doubt; see the notes after the results.", "structure": {"cell": {"a": 14.305, "b": 3.539, "c": 6.336, "beta": 114.46}, "sites": [["Mg", "2a", 0, 0, 0], ["Nb", "4i", 0.2545, 0, 0.3168], ["Se", "4i", 0.1082, 0, 0.4582], ["Se", "4i", 0.357, 0, 0.0161]], "relaxed_in": "r²SCAN", "starting_structure": "a calculated one from the Alexandria database"}, "values": {"mean_charges_e": {"Mg": 1.68, "Nb": 1.35, "Se": -1.09}, "charges_of_unlike_sites_e": {"Se1": -1.0, "Se2": -1.19}, "mean_basin_volumes_Å3": {"Mg": 6.0, "Nb": 14.4, "Se": 27.8}}, "ground_state": {"method": "r²SCAN", "program": "our DFT code", "energy_above_hull_meV_per_atom": 35, "magnetic_order": "ferromagnetic", "kind_of_order_is_decided_in_this_method": false}, "notes_on_the_results": {"notes": ["The remaining notes are on the crystal's structure and ground state.", "The magnetic order is undecided, since the lowest states are too close to rank with confidence. DFT often gives a metal weak moments that the real one lacks, so this one's may not be real."]}, "run_times": {"this_property": ["Our DFT code, r²SCAN single point with Bader charges (7 atoms, 648 k-points, spin-polarised): 45 s on 16 vCPUs (AMD EPYC)."]}}